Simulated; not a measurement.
{"formula": "V2CrRh9", "space_group": "P4/mmm", "property": "relaxed structure and formation energy", "method": {"name": "r²SCAN", "program": "dft", "known_error": "On magnetic metals in our tests, it missed measured formation enthalpies by 0.08 eV per atom and volumes by 2% on average. Its competing phases and elements may have used any of our builds. Put on one zero, their energies agreed within 0.13 meV per atom in nine of ten, but about one magnetic run in fifty ended in another state."}, "notes": ["A learned potential took the relaxation's first steps, and DFT finished it. No distortion of lower symmetry was looked for, except any that an order of spins or orbitals brings, so the crystal may be unstable against one.", "The hull is built from a list of measured and predicted phases of these elements, in the same method. Most of those were relaxed by a learned potential and then loosely by DFT, which in a few left the potential's cell as it was.", "In our tests the cohesive energies of 22 transition metals missed by 0.4 eV per atom on average, and a compound carries its elements' errors in proportion.", "The states at the Fermi level are averaged over about 0.1 eV.", "A label such as Rh1 counts that element's sites, in the structure's order.", "The formation energy is relative to bcc V, antiferromagnetic bcc Cr and fcc Rh.", "Our list of phases has no other structure of this formula, so none was compared.", "r²SCAN puts the magnetic metals Cr, Fe and Co too low in energy beside many of their compounds, so one that has been made can seem unstable, most of all where that element is among its competing phases. In our tests, the formation energies of CoSb, Co₂P, Zr₂Co, HfCo₂, FeGe, FeSi and Cr₃Si lay about 0.1 to 0.2 eV per atom above measured ones, but those of Pt's alloys with Cr or Fe (CrPt₃, FePt, FePt₃ and Fe₃Pt) lay about as far below.", "r²SCAN can give a metal moments that are too large, or that the real one lacks, and can choose the wrong order."], "caution": "Some of these results are doubtful; see the notes after them.", "structure": {"cell": {"a": 3.779, "c": 11.328}, "sites": [["V", "2g", 0, 0, 0.3318], ["Cr", "1a", 0, 0, 0], ["Rh", "1c", 0.5, 0.5, 0], ["Rh", "2e", 0, 0.5, 0.5], ["Rh", "2h", 0.5, 0.5, 0.3344], ["Rh", "4i", 0, 0.5, 0.1692]], "relaxed_in": "r²SCAN", "before_relaxation": {"source": "a calculated one from the Alexandria database", "space_group": "P4/mmm", "cell": {"a": 3.808, "c": 11.422}, "sites": [["V", "2g", 0, 0, 0.3326], ["Cr", "1a", 0, 0, 0], ["Rh", "1c", 0.5, 0.5, 0], ["Rh", "2e", 0, 0.5, 0.5], ["Rh", "2h", 0.5, 0.5, 0.3333], ["Rh", "4i", 0, 0.5, 0.167]]}}, "values": {"formation_energy_eV_per_atom": -0.32, "energy_above_hull_meV_per_atom": 14, "cohesive_energy_eV_per_atom": 5.47, "band_gap_eV": 0.0, "states_at_fermi_level_per_eV_per_atom": 0.8, "unenhanced_sommerfeld_coefficient_mJ_per_K2_per_mol_of_atoms": 1.87, "density_g_per_cm3": 11.09, "volume_Å3_per_atom": 13.48, "magnetic_order": "ferromagnetic", "kind_of_order_is_decided_in_this_method": false, "net_moment_μB_per_formula_unit": 1.89, "dimensions_of_bonding": 3, "is_polar": false, "nearest_neighbours_Å": {"V–Rh": 2.64, "Rh–Rh": 2.66, "Cr–Rh": 2.67}, "neighbours": {"V": "12 Rh (4 at 2.64, 4 at 2.67 and 4 at 2.68 Å) [cuboctahedron]", "Cr": "12 Rh (4 at 2.67 and 8 at 2.69 Å) [cuboctahedron]", "Rh1": "4 Cr at 2.67 Å and 8 Rh at 2.69 Å [cuboctahedron]", "Rh2": "8 Rh (4 at 2.66 and 4 at 2.67 Å) and 4 V at 2.68 Å [cuboctahedron]", "Rh3": "8 Rh at 2.66 Å and 4 V at 2.67 Å [cuboctahedron]", "Rh4": "2 V at 2.64 Å, 8 Rh (2 at 2.66, 4 at 2.67 and 2 at 2.69 Å) and 2 Cr at 2.69 Å [cuboctahedron]"}, "shortest_distances_of_other_pairs_Å": {"V–Cr": 3.76, "V–V": 3.78, "Cr–Cr": 3.78}, "lowest_mixture_of_other_formulas": [{"formula": "VRh3", "space_group": "P6_3/mmc", "share_of_atoms": 0.667, "formation_energy_eV_per_atom": -0.424, "structure_is_from": "the Materials Project"}, {"formula": "CrRh3", "space_group": "Pm-3m", "share_of_atoms": 0.333, "formation_energy_eV_per_atom": -0.155, "structure_is_from": "the Materials Project"}], "energy_above_that_mixture_meV_per_atom": 14}, "notes_on_the_results": {"notes": ["The VRh₃ in the mixture lies 9 meV per atom below a measured form, which is in space group Pm-3m (COD 1523066).", "The magnetic order is undecided, since the lowest states are too close to rank with confidence."]}, "run_times": {"relaxation_and_ground_state": ["The learned potential PET-OMat, first guess at the structure, which DFT may not use (12 atoms): 11 s on 4 vCPUs (AMD EPYC).", "r²SCAN single point, 5 runs (12 atoms): from 15 s (196 k-points, light settings) to 31 s (256 k-points, spin-polarised, light settings) on 4 vCPUs (Intel Xeon), summing to 2.0 min.", "r²SCAN single point, 9 runs (spin-polarised): from 10 s (24 atoms, 100 k-points, light settings) to 38 s (48 atoms, 64 k-points, light settings) on 16 vCPUs (AMD EPYC), summing to 2.9 min.", "r²SCAN relaxation (12 atoms, 256 k-points, spin-polarised, 5 steps): 12 s on 16 vCPUs (AMD EPYC).", "r²SCAN single point with band energies (12 atoms, 648 k-points, bands at 126 k-points, spin-polarised): 31 s on 16 vCPUs (AMD EPYC).", "Together these used 67 vCPU-minutes."]}}